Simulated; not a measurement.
{"formula": "Cu2CoTi3(PO4)6", "space_group": "P1", "property": "magnetic ground state among collinear orders", "method": {"name": "r²SCAN+U (U = 3 eV on Cu, 2.3 eV on Co and 1.4 eV on Ti)", "program": "dft", "known_error": "On oxides and halides with a U in our tests, it told rightly whether a magnet has a net moment or is an antiferromagnet in 158 of 184, missed measured ordered moments by 0.3 μB on average, and gave an order to 10 of 11 that really have none. Its competing phases and elements may have used any of our builds. Put on one zero, their energies agreed within 0.13 meV per atom in nine of ten, but about one magnetic run in fifty ended in another state."}, "notes": ["The moments are spins alone, and a site's is that within a sphere whose radius is about 0.4 of its atom's shortest bond.", "A label such as Cu1 counts that element's sites, in the structure's order.", "In our tests on ten oxides and oxychlorides of divalent Cu, the gap in r²SCAN with a U missed measured ones by 0.4 eV on average, and was from 1.0 too narrow to 0.4 too wide.", "Where Cu is beyond divalent, the gap and the moments can be false: r²SCAN with a U gave both to LaCuO₃, whose films are paramagnetic metals (Wang et al., arXiv:2504.07369, 2025).", "With a U, an order of the d orbitals can distort a crystal far more than it really does."], "caution": "Some of these results are doubtful; see the notes after them.", "structure": {"cell": {"a": 8.322, "b": 8.338, "c": 8.569, "alpha": 92.03, "beta": 118.25, "gamma": 118.39}, "sites": [["Cu", "1a", 0, 0, 0], ["Cu", "1a", 0.0038, 0.501, 0.5068], ["Co", "1a", 0.7205, 0.1365, 0.8631], ["Ti", "1a", 0.2967, 0.8625, 0.1539], ["Ti", "1a", 0.3008, 0.3587, 0.656], ["Ti", "1a", 0.715, 0.6431, 0.3573], ["P", "1a", 0.2148, 0.9525, 0.7581], ["P", "1a", 0.2191, 0.4469, 0.9717], ["P", "1a", 0.4853, 0.7443, 0.5394], ["P", "1a", 0.5316, 0.2528, 0.4735], ["P", "1a", 0.8008, 0.5556, 0.0401], ["P", "1a", 0.8042, 0.0473, 0.2604], ["O", "1a", 0.0229, 0.7553, 0.5947], ["O", "1a", 0.0552, 0.2541, 0.9683], ["O", "1a", 0.1803, 0.9521, 0.9218], ["O", "1a", 0.1819, 0.432, 0.7767], ["O", "1a", 0.2029, 0.1199, 0.693], ["O", "1a", 0.2069, 0.6178, 0.0236], ["O", "1a", 0.3025, 0.5849, 0.5594], ["O", "1a", 0.343, 0.0946, 0.2786], ["O", "1a", 0.3687, 0.8109, 0.3836], ["O", "1a", 0.416, 0.3235, 0.5257], ["O", "1a", 0.425, 0.9746, 0.817], ["O", "1a", 0.4497, 0.4989, 0.1193], ["O", "1a", 0.5719, 0.654, 0.4679], ["O", "1a", 0.5766, 0.0055, 0.1934], ["O", "1a", 0.5769, 0.5154, 0.883], ["O", "1a", 0.6559, 0.1946, 0.621], ["O", "1a", 0.6777, 0.897, 0.7277], ["O", "1a", 0.6992, 0.4139, 0.4385], ["O", "1a", 0.82, 0.8916, 0.3437], ["O", "1a", 0.8281, 0.3987, 0.0022], ["O", "1a", 0.837, 0.5868, 0.2354], ["O", "1a", 0.839, 0.0415, 0.1024], ["O", "1a", 0.976, 0.757, 0.0531], ["O", "1a", 0.9773, 0.246, 0.421]], "relaxed_in": "r²SCAN+U (U = 3 eV on Cu, 2.3 eV on Co and 1.4 eV on Ti)", "starting_structure": "a calculated one from the Materials Project"}, "values": {"magnetic_order": "antiferromagnetic", "kind_of_order_is_decided_in_this_method": false, "net_moment_μB_per_formula_unit": 0.0, "site_moments_μB": {"Cu1": [0.78, -0.78], "Cu2": [0.75, -0.75], "Co": [2.61, -2.61], "O7": [0.04, -0.04], "O24": [0.04, -0.04], "O23": [0.04, -0.04], "O3": [0.03, -0.03], "O1": [0.04, -0.04], "O18": [0.05, -0.05], "O22": [0.05, -0.05], "O2": [0.06, -0.06]}, "list_of_orders": [{"order": "the ground state's order (spins opposed in all of the Co–Co pairs at 8.32 Å, all at 8.34 Å and none at 8.57 Å)", "energy_meV_per_magnetic_atom": -1.8}, {"order": "spins opposed in all of the Co–Co pairs at 8.32 Å, all at 8.34 Å and all at 8.57 Å", "energy_meV_per_magnetic_atom": -1.4}, {"order": "spins opposed in none of the Co–Co pairs at 8.32 Å, none at 8.34 Å and all at 8.57 Å", "energy_meV_per_magnetic_atom": -0.9}, {"order": "parallel spins on Co with Cu1 opposed", "energy_meV_per_magnetic_atom": -0.7}, {"order": "parallel spins on Co with Cu1 and Cu2 opposed", "energy_meV_per_magnetic_atom": 0}]}, "ground_state": {"method": "r²SCAN+U", "program": "dft", "energy_above_hull_meV_per_atom": 45}, "notes_on_the_results": {"notes": ["By their coarse meshes of k-points, the list's energies can be several meV off.", "The crystal's relaxation began in space group R3 with 36 atoms in the primitive cell, and didn't keep that symmetry.", "The magnetic order is undecided, since the lowest states are too close to rank with confidence. One of them has a net moment of 3.0 μB per formula unit, and the values are for another. Spins are parallel out to 4.98 Å, and opposed in all of the Cu1–Cu2 pairs at 5.85 Å and in none at 5.90 Å. The spins form (1 −1 0) layers 3.1 to 3.7 Å apart, two up and two down.", "This is the lowest state found from 47 collinear starts. The list's distances and energies, per Cu or Co atom, are from rougher runs with fewer k-points, on the structure relaxed from parallel spins. With the full k-points, and relaxed only where that promised a gain, this state lies 1.8 meV per Cu or Co atom below the state that is the list's zero. Relaxing this order promised next to no gain, so its structure is the one to which the parallel start relaxed. The list leaves out further states, from −0.4 up.", "The electrons with a U may settle in several states, and the search for others didn't end, so a lower one may have been missed. The orbitals with a U have less symmetry than the starting structure, and the atoms were free to follow."]}}